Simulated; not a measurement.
{"formula": "Rb2SrNp2O7", "space_group": "I4/mmm", "property": "magnetic ordering temperature, exchange couplings and magnons", "method": {"name": "r²SCAN+U (U = 1 eV on Np) fit to collinear orders' energies, with a classical Monte Carlo", "program": "The DFT code and UppASD 6.0.2", "known_error": "Our tests had too few crystals with such spins to give its error."}, "notes": ["These values belong to the calculated collinear order, which may well not be the real one, and another order would have others.", "The couplings are from the energies of collinear orders, with the relaxed crystal held. 13 runs were made, in cells of up to 24 atoms. The k-meshes have 24 to 49 points. The order's distortion, which is averaged out of the structure, is left out of these runs too. It lowers the calculated order, so the model can understate that order's stability and its ordering temperature.", "The Curie–Weiss temperature is much rougher than an ordering temperature, and can have the wrong sign where couplings compete.", "With the same couplings, quantum spins S would have mean-field and Curie–Weiss temperatures (S + 1)/S times as large as these classical ones.", "With a U the couplings and magnons may still be too strong. Classical spins order too low, which can hide that in the temperature.", "The remaining notes are on the crystal's structure and ground state.", "The ground state's moments on neptunium are the spins alone, without the orbital moments that spin–orbit coupling brings. The real moments on neptunium, and their order, may be quite different, or they may vanish.", "With spin–orbit coupling a gap in r²SCAN+U is usually too narrow, so it needn't be nearer the real one than the gap without.", "r²SCAN+U can choose the wrong magnetic order, or give one to a crystal that really has none."], "caution": "Some of these results are doubtful; see the notes after them.", "values": {"neel_temperature_K": null}, "structure": {"cell": {"a": 4.358, "c": 22.373}, "sites": [["Rb", "4e", 0, 0, 0.1904], ["Sr", "2a", 0, 0, 0], ["Np", "4e", 0, 0, 0.4057], ["O", "2b", 0, 0, 0.5], ["O", "4e", 0, 0, 0.3178], ["O", "8g", 0, 0.5, 0.0826]], "relaxed_in": "r²SCAN+U (U = 1 eV on Np)", "starting_structure": "a calculated one from the Alexandria database"}, "ground_state": {"method": "r²SCAN+U", "program": "dft", "energy_above_hull_meV_per_atom": 41, "magnetic_order": "antiferromagnetic"}, "notes_on_the_results": {"notes": ["Because of the f moments of Np, none of the figures below is given as a value.", "They are fitted to E = −Σ J e·e over pairs of unit vectors, so a positive J favours parallel spins. There are 6 couplings, out to 7.6 Å, which take in those of longer bonds. The fit misses the energies by 0.00 meV per spin, where those energies span 22 meV per spin. The spins are Np 2.0 μB, by the orders' net moments. Spin–orbit coupling is left out, and the functional describes the f moments of Np badly, so what follows may be far from the truth.", "The chief couplings in meV, each with the first atom's number of such neighbours and how their spins lie: Np–Np −14.3 (1 at 4.22 Å, opposed), +2.1 (4 at 4.36 Å, parallel), +0.20 (4 at 6.07 Å, opposed), +0.02 (4 at 6.16 Å, parallel), +0.03 (4 at 7.47 Å, opposed), +0.01 (4 at 7.62 Å, opposed).", "All of one atom's couplings add up to: Np +21.6 meV. In such a sum each counts as positive where it favours this order. In the model, parallel spins lie 13 meV per spin above this order, with the structure held.", "Cooled in UppASD, the model ends in another collinear order, 0.04 meV per spin below this order. That gain is 0.4% of the cooled state's energy. In that state the Np–Np pairs at 7.62 Å that are opposed in this order have a mean cosine of +1.00.", "In a classical Monte Carlo (UppASD) the cooled state orders at 27 K, against 84 K in mean field. That state isn't the collinear order that was calculated, but is nearly level with it and has no net moment either. The Curie–Weiss temperature is −19 K for these classical spins.", "The remaining notes are on the crystal's structure and ground state.", "An order of the f orbitals strains the crystal by up to 0.3% and shifts atoms by up to 0.05 Å, which is averaged out in the structure that is given."]}, "run_times": {"this_property": ["r²SCAN+U single point, 9 runs (spin-polarised): from 98 s (12 atoms, 49 k-points) to 5.8 min (24 atoms, 24 k-points) on 4 vCPUs (Intel Xeon), summing to 34 min.", "r²SCAN+U single point, 4 runs (24 atoms, 36 k-points, spin-polarised): 72 s to 3.1 min each on 16 vCPUs (Intel Xeon), summing to 7.3 min.", "UppASD, classical Heisenberg Monte Carlo temperature scan with the model's ground state (2 spins and 21 couplings per cell, supercells of some thousands of spins): 63 s on 16 vCPUs (AMD EPYC).", "Together these used 4.5 vCPU-hours."]}}